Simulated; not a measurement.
{"formula": "Pt9CuGa2", "space_group": "P4/mmm", "property": "plasma frequency and Fermi velocity", "method": {"name": "r²SCAN", "program": "The DFT code and BoltzTraP2 26.3.1", "known_error": "In our tests on 28 metals, its plasma frequencies missed the measured ones by 13% in the median and were mostly too high, most of all in the magnets Fe and FeSn, at 1.7 and 2.6 times the measured."}, "notes": ["BoltzTraP2 interpolated the bands from 1836 irreducible k-points. The sums over the Fermi surface are at 300 K, without spin–orbit coupling. The plasma frequency is Drude's, unscreened. All electrons are taken to have one mean free path λ, which isn't calculated. Correlations that make electrons heavier are left out."], "structure": {"cell": {"a": 3.892, "c": 11.699}, "sites": [["Pt", "1a", 0, 0, 0], ["Pt", "2e", 0, 0.5, 0.5], ["Pt", "2g", 0, 0, 0.3331], ["Pt", "4i", 0, 0.5, 0.1651], ["Cu", "1c", 0.5, 0.5, 0], ["Ga", "2h", 0.5, 0.5, 0.3297]], "relaxed_in": "r²SCAN", "starting_structure": "a calculated one from the Alexandria database"}, "values": {"plasma_frequency_eV": 4.84, "rms_fermi_velocity_1e5_m_per_s": 3.87, "resistivity_times_mean_free_path_1e-16_ohm_m2": 9.0, "lowest_plasma_frequency_eV": 4.28, "highest_plasma_frequency_eV": 5.1, "resistivity_times_mean_free_path_along_best_axis_1e-16_ohm_m2": 8.07, "resistivity_times_mean_free_path_along_worst_axis_1e-16_ohm_m2": 11.7}, "ground_state": {"method": "r²SCAN", "program": "dft", "energy_above_hull_meV_per_atom": 38, "magnetic_order": "none"}, "notes_on_the_results": {"notes": ["The plasma frequency is 5.10 eV in the ab plane and 4.28 along c, with a root mean square of 4.84. On their own k-mesh, these sums have 0.88 states per eV and atom at the Fermi level.", "The resistivity times λ is 8.07 × 10⁻¹⁶ Ω m² in the ab plane and 11.7 along c, with a harmonic mean of 9.00."]}, "run_times": {"this_property": ["r²SCAN single point with band energies (12 atoms, 256 k-points, bands at 56 k-points): 38 s on 4 vCPUs (Intel Xeon).", "r²SCAN single point with band energies, 9 runs (12 atoms, 256 k-points): from 8 s (bands at 126 k-points) to 59 s (bands at 918 k-points) on 16 vCPUs, summing to 3.6 min.", "BoltzTraP2, band interpolation and Boltzmann transport, 5 runs (12 atoms, 10 bands): from 4 s (56 irreducible k-points) to 38 s (1,836 irreducible k-points) on 4 vCPUs (AMD EPYC), summing to 64 s.", "Together these used 64 vCPU-minutes."]}}